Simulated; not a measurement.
{"formula": "Y3PO3", "space_group": "C2/m", "property": "band gap under pressure", "method": {"name": "r²SCAN, from cells of slightly less and more volume with the shape and atoms relaxed, at 0 K", "program": "dft", "known_error": "In our tests of r²SCAN on nine mostly stiff crystals without moments, the gap's dE/d ln V was on average 1.0 eV from the measured one and its dE/dP 7 meV per GPa, though a soft crystal's error per GPa can be many times that."}, "notes": ["The remaining notes are on the crystal's structure and ground state.", "The gap in r²SCAN is typically 20 to 30% too narrow, by our tests."], "caution": "Some of these results are doubtful; see the notes after them.", "values": {"gap_slope_with_pressure_meV_per_GPa": 18.5, "gap_slope_with_log_volume_eV": -1.95, "least_direct_gap_slope_with_log_volume_eV": 0.35, "hydrostatic_bulk_modulus_GPa": 105}, "structure": {"cell": {"a": 12.798, "b": 3.699, "c": 11.544, "beta": 118.67}, "sites": [["Y", "4i", 0.1129, 0, 0.4425], ["Y", "4i", 0.1256, 0, 0.8896], ["Y", "4i", 0.3299, 0, 0.785], ["P", "4i", 0.3815, 0, 0.316], ["O", "4i", 0.0675, 0, 0.201], ["O", "4i", 0.3104, 0, 0.5883], ["O", "4i", 0.3357, 0, 0.9853]], "relaxed_in": "r²SCAN", "starting_structure": "a guess, made by putting other elements into a known structure and scaling its cell"}, "ground_state": {"method": "r²SCAN", "program": "dft", "energy_above_hull_meV_per_atom": 99, "band_gap_eV": 1.67, "magnetic_order": "none"}, "notes_on_the_results": {"notes": ["With 2% less and more volume (steps of 0.02 in ln V), and the shape and atoms relaxed, the pressure changes by +2.34 and −1.88 GPa, which is a bulk modulus of 105 GPa. Each 1% of volume changes a by 0.13%, b by 0.30% and c by 0.60%, and the angles too.", "The r²SCAN gap changes by +38 meV when squeezed and by −40 meV when stretched, so dE/d ln V is −1.95 eV and dE/dP is 18.5 meV per GPa.", "The least direct gap changes by −5 meV when squeezed and by +9 meV when stretched, so its dE/d ln V is 0.35 eV and its dE/dP is −3.3 meV per GPa. The two sides differ, so that slope is rough.", "A slope of under 1 eV in the volume is within the method's error, so even its sign is unsure."]}, "run_times": {"this_property": ["r²SCAN relaxation in a fixed cell, 9 runs (14 atoms, 160 k-points): from 13 s (4 steps) to 20 s (5 steps) on 16 vCPUs (AMD EPYC), summing to 2.5 min.", "r²SCAN single point with band energies, 3 runs (14 atoms, 36 k-points): from 6 s (bands at 65 k-points) to 7 s (bands at 64 k-points) on 16 vCPUs (AMD EPYC), summing to 20 s.", "Together these used 45 vCPU-minutes."]}}